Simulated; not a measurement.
{"formula": "Sr2FeAs2O6", "space_group": "C2/m", "property": "band gap", "method": {"name": "HSE06, without phonons or spin–orbit coupling", "program": "dft", "known_error": "In our tests on 44 magnetic insulators of 3d metals, HSE06 missed the measured gap, mostly an edge of absorption, by 0.7 eV on average, and was usually too wide."}, "notes": ["The least direct gap is taken within one spin.", "HSE06's band edges were sought on its k-mesh, at points where the ground state's bands lie at or near their edges, and where its own levels pointed to a narrower gap. So a place that symmetry doesn't fix is usually taken from those bands, and is only rough.", "Excitations within a partly filled d shell can absorb light far below this gap.", "Coordinates of k are in the reciprocal axes of the conventional cell.", "The remaining notes are on the crystal's structure and ground state.", "r²SCAN+U can choose the wrong magnetic order, or give one to a crystal that really has none."], "caution": "The crystal's structure or ground state is in some doubt; see the notes after the results.", "values": {"band_gap_eV": 3.26, "gap_type": "indirect", "valence_top_at": "near k = (0.02, 0.42, 0.49)", "conduction_bottom_at": "zone-boundary point k = (0.5, 0.5, 0)", "least_direct_gap_eV": 3.29, "least_direct_gap_at": "zone-boundary point k = (0.5, 0.5, 0)", "sizes_of_the_largest_moments_within_atomic_spheres_μB": {"Fe": 3.44}}, "structure": {"cell": {"a": 8.45, "b": 5.856, "c": 6.767, "beta": 110.25}, "sites": [["Sr", "4i", 0.207, 0, 0.6463], ["Fe", "2a", 0, 0, 0], ["As", "4i", 0.396, 0, 0.2651], ["O", "4i", 0.2458, 0, 0.0159], ["O", "8j", 0.0302, 0.2603, 0.271]], "relaxed_in": "r²SCAN+U (U = 2.5 eV on Fe)", "starting_structure": "a calculated one from the Alexandria database"}, "ground_state": {"method": "r²SCAN+U", "program": "dft", "energy_above_hull_meV_per_atom": 157, "band_gap_eV": 2.79, "magnetic_order": "ferromagnetic", "kind_of_order_is_decided_in_this_method": false}, "notes_on_the_results": {"notes": ["Both edges belong to the minority spin.", "The remaining notes are on the crystal's structure and ground state.", "The magnetic order is undecided, since the lowest states are too close to rank with confidence.", "The gap depends on the order: in r²SCAN+U and on the same k-points, another state, with opposed spins and no net moment, has a gap that is 0.14 eV wider."]}, "run_times": {"this_property": ["HSE06 single point with band energies, 2 runs (11 atoms, 48 k-points, bands at 4 k-points, spin-polarised): 25 to 43 s each on 16 vCPUs.", "PBEsol+U single point, 2 runs (11 atoms, 18 k-points, spin-polarised): 7 to 9 s each on 4 vCPUs (AMD EPYC).", "PBEsol+U search for the lowest filling of the orbitals (11 atoms, 18 k-points, spin-polarised, light settings): 14 s on 4 vCPUs (AMD EPYC).", "Together these used 20 vCPU-minutes."]}}